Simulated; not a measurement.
{"formula": "GeSi7", "space_group": "P-43m", "property": "point defect", "of": {"defect": "B on Ge's site"}, "method": {"name": "r²SCAN supercell at one k-point, searched from several starting structures in PBEsol, corrected for its size, and set against HSE06's band edges", "program": "VASP 6.6.1, with our DFT code for the band edges and the permittivity, and pydefect 0.10.1 for the correction", "known_error": "Twenty-four acceptors' levels were 0.26 eV from measured ones on average, and mostly too deep; formation energies were 0.5 eV off for Schottky and Frenkel pairs, nearly all in halides, and a like calculation of neutral oxygen vacancies was 0.8 eV off."}, "notes": ["Charges from +1 to −1 were calculated, in a supercell of 48 atoms whose images lie 9.5 Å apart. There, at one mean-value k-point, away from Γ, VASP relaxed eight defect structures with PBEsol, and then, with r²SCAN, the best at each charge that the defect held. A relaxation stops, often at its first step in the second functional, once it is predicted to gain under 4 meV more in the first or 8 meV in the second, and that gain is counted. One that runs out of steps may have up to 50 meV left. The size correction (after Kumagai and Oba) uses a static permittivity of 12.0.", "Only the nearest neighbours are listed, so longer bonds may be left out."], "caution": "Some of these results are doubtful; see the notes after them.", "values": {"host_band_gap_eV": 0.97, "stable_charges": [0, -1], "transition_levels": [{"charges": "0/-1", "above_valence_band_eV": 0.05, "below_conduction_band_eV": 0.92, "kind": "shallow acceptor"}], "formation_energy_with_fermi_level_at_valence_band_top_eV": {"0": 1.19, "-1": 1.24}, "formation_energy_with_fermi_level_in_mid_gap_eV": 0.76, "growth_for_these_energies": {"favours_the_defect": "most", "chemical_potentials_from_elements_at_0_K_eV": {"B": -0.06, "Ge": 0.0}, "in_equilibrium_with": ["elemental Si", "solid SiB₃ from the Materials Project"]}}, "structure": {"cell": {"a": 5.469}, "sites": [["Ge", "1a", 0, 0, 0], ["Si", "3c", 0, 0.5, 0.5], ["Si", "4e", 0.2525, 0.2525, 0.2525]], "relaxed_in": "r²SCAN", "starting_structure": "a calculated one from the Materials Project"}, "ground_state": {"method": "r²SCAN", "program": "our DFT code", "energy_above_hull_meV_per_atom": 4, "magnetic_order": "none"}, "notes_on_the_results": {"notes": ["Aligned by the mean electrostatic potential, HSE06's valence-band top lies 0.25 eV below r²SCAN's, and its conduction-band bottom 0.11 eV above r²SCAN's, whose gap is 0.61 eV with the supercell's settings. Unless it is said below, a deep level stays put while those edges move, so its depth changes by that edge's shift.", "The level (0/−1) is shallow: no deeper state of its hole was found by a search that began in PBEsol, and a hydrogen-like model with a calculated band mass of 0.5 free-electron masses binds it by roughly 0.047 eV.", "At a charge of −1, it has 4 Si at 2.07 Å, where Ge had 4 Si at 2.39 Å.", "These energies put the crystal 4 meV per atom above its competing phases of other formulas, which is within the functional's error, so it is taken as level with them, which narrows the chemical potentials' range or fixes them.", "With the Fermi level at the valence-band top, the formation energy is 8.80 eV at a charge of +1. By these runs that charge is never stable, and in a larger cell the defect may not keep it.", "The remaining notes are on the crystal's structure and ground state.", "At its size, the gap in r²SCAN is typically 20 to 40% too narrow, by our tests, and can be under half the real one."]}, "run_times": {"this_property": ["Our DFT code, r²SCAN single point (8 atoms, 54 k-points): 7 s on 4 vCPUs (Intel Xeon Platinum 8259CL).", "Our DFT code, HSE06 single point with band energies (8 atoms, 5×5×5 k-mesh, bands at 1 k-point): 12 s on 16 vCPUs (AMD EPYC).", "Our DFT code, r²SCAN single point with band energies (8 atoms, 108 k-points, bands at 4 k-points): 5 s on 4 vCPUs (AMD EPYC).", "Our DFT code, r²SCAN DFPT Γ-point phonons, permittivity and Born charges with their ground state (8 atoms, 256 k-points, further k-points of its own for the field's response): 77 s on 4 vCPUs (Intel Xeon 6975P-C).", "pydefect, finite-size charge corrections, 7 runs: 2 to 3 s each on 4 vCPUs (AMD EPYC), summing to 16 s.", "Its runs, timed or not, include those on the perfect crystal, and any on an element, but not those behind its hull of competing phases."]}}